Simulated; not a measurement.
{"formula": "NaErS2", "space_group": "R-3m", "property": "electronic permittivity and Born charges", "method": {"name": "HSE06 perturbation theory, with the ions held, on the structure from r²SCAN", "program": "our DFT code", "known_error": "In our tests of HSE06 on 19 crystals without moments, the electronic permittivity was typically 2% from the measured one, and at worst 35% too low, but no tested crystal had 4f in the core."}, "notes": ["The indices and the reflectance, at normal incidence, hold well below the gap and above the vibrations, and the polarisability is by Clausius and Mossotti's relation. A single permittivity is a mean over directions, and the single index and the reflectance follow from the mean electronic permittivity. The principal indices are listed lowest first, and the birefringence is their spread.", "Tensors have x along a and y in the plane of a and b, and a Born tensor is that of the atom at its site's listed position, with a row for each direction of the field.", "The structure's stability wasn't tested in HSE06.", "The remaining notes are on the crystal's structure and ground state.", "Er is calculated as trivalent, with its 4f electrons held in the core, so their moment and levels are left out. Its PAW file is pslibrary's, regenerated with an added f projector that was set by agreement with VASP.", "The gap in r²SCAN is usually too narrow, but the 4f levels that are left out, above all Pr's and Tb's, can really lie inside a wide gap, and make the real one narrower still."], "caution": "The crystal's structure or ground state is in some doubt; see the notes after the results.", "structure": {"cell": {"a": 3.931, "c": 19.821}, "sites": [["Na", "3a", 0, 0, 0], ["Er", "3b", 0, 0, 0.5], ["S", "6c", 0, 0, 0.2421]], "relaxed_in": "r²SCAN", "starting_structure": "a measured one from the Crystallography Open Database"}, "values": {"electronic_permittivity": 4.63, "refractive_index": 2.15, "principal_refractive_indices": [1.99, 2.229, 2.229], "birefringence": 0.239, "reflectance_below_the_gap": 0.134, "electronic_polarisability_Å3_per_formula_unit": 11.6, "electronic_permittivity_tensor": [[4.97, 0, 0], [0, 4.97, 0], [0, 0, 3.96]], "born_charges_e": [{"site": "Na", "mean": 1.25, "tensor": [[1.07, 0, 0], [0, 1.07, 0], [0, 0, 1.61]]}, {"site": "Er", "mean": 3.42, "tensor": [[4.12, 0, 0], [0, 4.12, 0], [0, 0, 2.02]]}, {"site": "S", "mean": -2.34, "tensor": [[-2.6, 0, 0], [0, -2.6, 0], [0, 0, -1.81]]}]}, "ground_state": {"method": "r²SCAN", "program": "our DFT code", "energy_above_hull_meV_per_atom": 0, "magnetic_order_without_4f_moments": "none"}, "notes_on_the_results": {"notes": ["The remaining notes are on the crystal's structure and ground state.", "Learned potentials relaxed some other structures of this formula and put them higher, and DFT didn't calculate them, so one may still be lower."]}, "run_times": {"this_property": ["Our DFT code, HSE06 single point (4 atoms, 32 k-points): 7 s on 16 vCPUs (AMD EPYC).", "Our DFT code, HSE06 DFPT permittivity and Born charges with their ground state (4 atoms, 32 k-points, 256-point k-mesh for the field's response in a reduced basis, 400-point k-mesh for the sum of the electric susceptibility, 3×3×3 k-mesh for the exact exchange in that response): 3.2 min on 16 vCPUs (AMD EPYC).", "Together these used 53 vCPU-minutes."]}}